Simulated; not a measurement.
{"formula": "InAl4S7", "space_group": "Pmn2_1", "property": "band gap and magnetic moments under pressure", "method": {"name": "r²SCAN, from cells of slightly less and more volume with the shape and atoms relaxed, at 0 K", "program": "dft", "known_error": "In our tests of r²SCAN on nine mostly stiff crystals without moments, the gap's dE/d ln V was on average 1.0 eV from the measured one and its dE/dP 7 meV per GPa, though a soft crystal's error per GPa can be many times that, and those tests say nothing of a magnet's slopes."}, "notes": ["The remaining notes are on the crystal's structure and ground state.", "r²SCAN can choose the wrong magnetic order, or give one to a crystal that really has none."], "caution": "Some of these results are doubtful; see the notes after them.", "values": {"gap_slope_with_pressure_meV_per_GPa": -7.4, "gap_slope_with_log_volume_eV": 0.17, "least_direct_gap_slope_with_log_volume_eV": -0.31, "log_moment_slope_with_log_volume": 0.21, "hydrostatic_bulk_modulus_GPa": 23.1}, "structure": {"cell": {"a": 15.118, "b": 6.391, "c": 6.035}, "sites": [["In", "2a", 0, 0.0629, 0], ["Al", "4b", 0.1238, 0.3432, 0.4881], ["Al", "4b", 0.2446, 0.8214, 0.496], ["S", "2a", 0, 0.16, 0.5776], ["S", "4b", 0.1233, 0.6673, 0.6066], ["S", "4b", 0.126, 0.3202, 0.1105], ["S", "4b", 0.2448, 0.1621, 0.6153]], "relaxed_in": "r²SCAN", "starting_structure": "a calculated one from the Alexandria database"}, "ground_state": {"method": "r²SCAN", "program": "dft", "energy_above_hull_meV_per_atom": 69, "band_gap_eV": 1.02, "magnetic_order": "antiferromagnetic"}, "notes_on_the_results": {"notes": ["With 2% less and more volume (steps of 0.02 in ln V), and the shape and atoms relaxed, in the same magnetic order, the pressure changes by +0.49 and −0.44 GPa, which is a bulk modulus of 23.1 GPa. Each 1% of volume changes a by 0.33%, b by 0.37% and c by 0.29%.", "The r²SCAN gap changes by −5 meV when squeezed and by +2 meV when stretched, so dE/d ln V is 0.17 eV and dE/dP is −7.4 meV per GPa. The two sides differ, so that slope is rough.", "The least direct gap changes by +5 meV when squeezed and by −7 meV when stretched, so its dE/d ln V is −0.31 eV and its dE/dP is 13.3 meV per GPa.", "The integral of the spin density's size, which is 0.09 μB per atom, changes by −0.41% when squeezed and by +0.43% when stretched, so d ln m/d ln V is 0.21.", "A slope of under 1 eV in the volume is within the method's error, so even its sign is unsure.", "The remaining notes are on the crystal's structure and ground state.", "Where a spin is spread over several atoms, as here, the gap in r²SCAN was typically about half of HSE06's in our tests."]}, "run_times": {"this_property": ["r²SCAN relaxation in a fixed cell, 6 runs (48 atoms, 40 k-points, spin-polarised): from 41 s (1 step) to 2.5 min (5 steps) on 16 vCPUs (AMD EPYC), summing to 9.1 min.", "r²SCAN single point with band energies, 3 runs (48 atoms, 40 k-points, bands at 16 k-points, spin-polarised): 46 to 56 s each on 16 vCPUs (AMD EPYC), summing to 2.5 min.", "Together these used 3.1 vCPU-hours."]}}